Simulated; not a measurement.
{"formula": "MnFeN2", "space_group": "R3m", "property": "optical response and colour of a metal", "method": {"name": "r²SCAN", "program": "dft", "known_error": "In our tests on 21 metals, its reflectance near 633 nm missed the measured one by 4 percentage points in the median, but by 19 to 28 in copper, TiN and AuAl₂, and in an earlier test by 38 in VN."}, "notes": ["The spectrum is that of independent particles, without local fields or spin–orbit coupling. The free electrons' damping isn't calculated, but taken as 0.1 eV. The transitions between bands are smeared by 0.1 eV, and their lifetimes, which would smooth peaks and dips, are left out.", "A reflectance is a flat surface's at normal incidence, and the colour is that of its mirror reflection in daylight. They and ε are means over polarisations. The film is free-standing and has that mean ε, and the sunlight is AM1.5G. The sphere is far smaller than the wavelength, and a value for a range is a mean over photon energy.", "These are the figures of the magnetic order that is given, and can change much with that order. The plasma energy and colour can be far off if the moments are false. Its magnetic order, with its orbitals, has less symmetry than the structure, and so adds to any difference between polarisations. Domains, or warmth, would average that part out.", "The lowest plasmon is taken as the first energy at which ε₁ rises through zero with an ε₂ under 2, or under 5 if that zero is sharp. The strongest peak of energy loss can lie far higher. Over 8 eV ε₁ often grazes zero, so the plasmon can be many eV wide, and another zero could have counted. Its energy hasn't been tested against measurement.", "The remaining notes are on the crystal's structure and ground state.", "r²SCAN can give a metal moments that are too large, or that the real one lacks, and can choose the wrong order."], "caution": "The crystal's structure or ground state is in some doubt; see the notes after the results.", "values": {"unscreened_plasma_energy_of_free_electrons_eV": 2.75, "polarisation_of_plasmon_and_onset": "along c", "lowest_plasmon_eV": 20.34, "interband_onset_eV": null, "reflectance_percent": {"450 nm": 44, "550 nm": 44, "633 nm": 48, "650 nm": 47}, "permittivity_at_633_nm": {"ε1": 3.4, "ε2": 16}, "interband_ε2": {"0.5 eV": 39, "0.75 eV": 29, "1 eV": 27, "1.25 eV": 18, "1.5 eV": 18, "2 eV": 16, "3 eV": 11, "5 eV": 6.0}, "colour_CIELAB": {"L*": 73, "a*": 3, "b*": 1, "C*": 4}, "sunlight_absorbed_by_an_opaque_piece_percent": 51, "daylight_through_a_10_nm_film_percent": 32, "width_of_hyperbolic_range_eV": null, "absorption_of_a_small_sphere_in_water_um2_per_um3": {"400 to 700 nm": 17, "700 to 1350 nm": 6.5}, "mean_interband_ε2_from_800_to_2500_nm": 26}, "structure": {"cell": {"a": 3.126, "c": 15.316}, "sites": [["Mn", "3a", 0, 0, 0], ["Fe", "3a", 0, 0, 0.4985], ["N", "3a", 0, 0, 0.1238], ["N", "3a", 0, 0, 0.6243]], "relaxed_in": "r²SCAN", "starting_structure": "a guess, made by putting other elements into another crystal's structure, and relaxing or resizing it with learned potentials"}, "ground_state": {"method": "r²SCAN", "program": "dft", "energy_above_hull_meV_per_atom": 73, "magnetic_order": "antiferromagnetic"}, "notes_on_the_results": {"notes": ["The plasmon is given for light polarised along c, where the crystal conducts best. That polarisation's ε₁ first rises through zero at 0.41 eV, but with an ε₂ of 45 that is too damped to count as a plasmon. The lowest zero that is sharp, or has little loss, is the plasmon at 20.34 eV.", "Up to 8 eV, the mean ε₂ of the transitions between bands has a local peak of 40 at 0.6 eV. For light polarised along c, the ε₂ of the transitions between bands is already over 1 at 0.3 eV, the lowest energy that is looked at, so no onset is given. A clear window, in which it stays under 1 just above the plasmon, is looked for only where the plasmon lies under 5 eV.", "At 633 nm, depending on the polarisation, it reflects 46% across c and 50% along c, a contrast of 4 points.", "The absorption of a small sphere of it in water has no strong, clear peak between 0.5 and 5 eV, but rises to 67 μm² per μm³ by 5 eV. The sphere's plasmon needs ε₁ near −3.5 and a small ε₂.", "From 4.27 eV to 7.44 eV, ε₁ is negative for one polarisation and positive for another, and that is the widest of several such stretches. But to count as hyperbolic it has to be larger in size than ε₂ in both, and no such range is 0.05 eV wide. Within that stretch it comes nearest at 6.33 eV, where ε is 0.49 + 4.7i across c and −0.47 + 4.6i along c.", "The order of its spins splits polarisations that the structure makes alike, so its contrast between polarisations and any hyperbolic range may owe something to that order, and aren't given as values.", "The remaining notes are on the crystal's structure and ground state.", "In its magnetic order, a distortion strains the crystal by up to 1.9% and shifts atoms by up to 0.03 Å, which is averaged out in the structure that is given."]}, "run_times": {"this_property": ["r²SCAN single point with independent-particle optics (8 atoms, 1,008 k-points, 504-point k-mesh for the optics, 92 bands, k·p interpolation between the k-points, spin-polarised): 54 s on 16 vCPUs (AMD EPYC)."]}}